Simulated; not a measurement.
{"formula": "Ca12Pd6Bi", "space_group": "Im-3", "property": "relaxed structure and formation energy", "method": {"name": "r²SCAN", "program": "dft", "known_error": "On alloys and other crystals with few anions or none in our tests, it missed measured formation enthalpies by 0.05 eV per atom and volumes by 1.5% on average. Its competing phases and elements may have used any of our builds. Put on one zero, their energies agreed within 0.13 meV per atom in nine of ten, but about one magnetic run in fifty ended in another state."}, "notes": ["A learned potential took the relaxation's first steps, and DFT finished it. No distortion of lower symmetry was looked for, except any that an order of spins or orbitals brings, so the crystal may be unstable against one.", "The values with spin–orbit coupling rest on a further run, with no atom moved. All the others leave it out.", "The hull is built from a list of measured and predicted phases of these elements, in the same method. Most of those were relaxed by a learned potential and then loosely by DFT, which in a few left the potential's cell as it was.", "In our tests the cohesive energies of 22 transition metals missed by 0.4 eV per atom on average, and a compound carries its elements' errors in proportion.", "Without spin–orbit coupling, which lowers free atoms of Tl, Pb, Bi and Po, the cohesive energy is too high.", "The states at the Fermi level are averaged over about 0.1 eV.", "The formation energy is relative to fcc Ca, fcc Pd (ferromagnetic in r²SCAN, unlike the real metal; the moments lower that metal by about 10 meV per Pd atom) and rhombohedral Bi.", "Our list of phases has no other structure of this formula, so none was compared."], "structure": {"cell": {"a": 10.298}, "sites": [["Ca", "24g", 0, 0.1821, 0.3069], ["Pd", "12e", 0.1288, 0, 0.5], ["Bi", "2a", 0, 0, 0]], "relaxed_in": "r²SCAN", "before_relaxation": {"source": "a calculated one from the Alexandria database", "space_group": "Im-3", "cell": {"a": 10.327}, "sites": [["Ca", "24g", 0, 0.1819, 0.305], ["Pd", "12e", 0.13, 0, 0.5], ["Bi", "2a", 0, 0, 0]]}}, "values": {"formation_energy_eV_per_atom": -0.565, "energy_above_hull_meV_per_atom": 82, "cohesive_energy_eV_per_atom": 3.3, "band_gap_eV": 0.0, "states_at_fermi_level_per_eV_per_atom": 0.51, "unenhanced_sommerfeld_coefficient_mJ_per_K2_per_mol_of_atoms": 1.2, "density_g_per_cm3": 4.04, "volume_Å3_per_atom": 28.74, "magnetic_order": "none", "list_of_orders": [{"order": "parallel spins", "energy_meV_per_magnetic_atom": -4.9}, {"order": "no moments", "energy_meV_per_magnetic_atom": 0}], "formation_energy_with_spin_orbit_eV_per_atom": -0.557, "band_gap_with_spin_orbit_eV": 0.0, "states_at_fermi_level_with_spin_orbit_per_eV_per_atom": 0.52, "dimensions_of_bonding": 3, "is_polar": false, "nearest_neighbours_Å": {"Pd–Pd": 2.65, "Ca–Pd": 2.78, "Ca–Bi": 3.67}, "neighbours": {"Ca": "3 Pd (1 at 2.78 and 2 at 3.04 Å) and 1 Bi at 3.67 Å", "Pd": "1 Pd at 2.65 Å and 6 Ca (2 at 2.78 and 4 at 3.04 Å)", "Bi": "12 Ca at 3.67 Å [icosahedron]"}, "shortest_distances_of_other_pairs_Å": {"Ca–Ca": 3.75}, "lowest_mixture_of_other_formulas": [{"formula": "Ca3Pd2", "space_group": "R-3", "share_of_atoms": 0.579, "formation_energy_eV_per_atom": -0.621, "structure_is_from": "the Materials Project"}, {"formula": "Ca7Pd3", "space_group": "Pnma", "share_of_atoms": 0.281, "formation_energy_eV_per_atom": -0.503, "structure_is_by_analogy": true}, {"formula": "Ca5Bi3", "space_group": "Pnma", "share_of_atoms": 0.14, "formation_energy_eV_per_atom": -1.042, "structure_is_from": "the Materials Project"}], "energy_above_that_mixture_meV_per_atom": 82}, "notes_on_the_results": {"notes": ["This is the lowest state found from two collinear starts. The list's distances and energies, per Pd, are from rougher runs with fewer k-points, on the structure relaxed from parallel spins. With the full k-points, and relaxed only where that promised a gain, none of them keeps its moments."]}, "run_times": {"relaxation_and_ground_state": ["The learned potential PET-MAD, first guess at the structure, which DFT may not use (19 atoms): 18 s on 4 vCPUs (AMD EPYC).", "r²SCAN single point, 4 runs (19 atoms): from 28 s (4×4×4 k-mesh, light settings) to 87 s (4×4×4 k-mesh, spin-polarised, light settings) on 4 vCPUs (Intel Xeon), summing to 4.3 min.", "r²SCAN single point, 3 runs (19 atoms, 6×6×6 k-mesh): from 7 s to 46 s (spin-polarised) on 16 vCPUs, summing to 95 s.", "r²SCAN relaxation, 2 runs (19 atoms, 5×5×5 k-mesh, spin-polarised, 4 steps): 45 to 76 s each on 16 vCPUs (Intel Xeon).", "r²SCAN single point with band energies (19 atoms, 5×5×5 k-mesh, bands at 35 k-points): 11 s on 16 vCPUs (Intel Xeon).", "r²SCAN single point with density of states (19 atoms, 32 k-points, 256-point k-mesh for the density of states): 16 s on 16 vCPUs (Intel Xeon).", "r²SCAN+SOC single point with density of states (19 atoms, 32 k-points, 256-point k-mesh for the density of states): 37 s on 16 vCPUs (Intel Xeon).", "Together these used 93 vCPU-minutes."]}}